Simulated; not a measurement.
{"guest": "Zn", "face": "Ru(10-10)", "about": "Zn in place of Ru, from the face inwards. That bears on whether it gathers at the face of a growing film of Ru, or is buried in it.", "method": "Plane-wave PAW DFT in VASP 6.6.1, with its usual datasets at 450 eV. rev-vdW-DF2 made the structures, from the proposals of the learned potential PET-MAD. RPBE, BEEF-vdW and r²SCAN+rVV10 are single points on those, with all lengths scaled to each one's own lattice. The face is an ideal one, in a small cell with no other defect, and energies are electronic unless they say otherwise. The slab is Ru60, 10.0 Å thick with its lowest 18 atoms held, in a cell of 0.69 nm² by 23.7 Å. Its k-mesh is 3×3 for structures and 4×4 shifted for energies, which are extrapolated from a Gaussian smearing of 0.2 eV, and have a dipole correction. The slab's runs have no spin, and each state was tested for a magnet from one start in rev-vdW-DF2. Against rev-vdW-DF2's, lengths are +0.9% in RPBE, +0.8% in BEEF-vdW, -0.3% in r²SCAN+rVV10. The guest is counted from solid Zn, and the atom that it replaces from solid Ru.", "search": "One Ru atom was replaced in each of 4 of its planes. At each site, PET-MAD relaxed 32 starts up to 1.5 Å off the site, and DFT the lowest one or two that stayed within 2.4 Å of it and left the other atoms on theirs. Any structure in which whole planes of the film had slid was set aside, even if lower, since these values are for the unfaulted film. The guest may be lower between the atoms, on top of the face, or where a neighbour has filled the site, none of which is sought here, and nor is any barrier.", "known_errors": ["Our check against measurements, mostly quoted ones, had only lone atoms in pure metals, with no halogen and only two on a lattice site. It added the interstitials' zero-point energies. For the deepest H's energy against the enthalpy of solution in the bulk, in 14 cases (H), rev-vdW-DF2 was off by a mean 0.11 eV (24% of their mean size), and by 21% in the changes between them, which met our mark. The first figure is 42% in RPBE, 52% in BEEF-vdW and 23% in r²SCAN+rVV10. For the face's state against the deepest, beside the enthalpy of segregation, in 15 cases (C, S, Si and H), rev-vdW-DF2 was off by a mean 0.29 eV (23% of their mean size), and by 56% in the changes between them, which missed our mark. The first figure is 25% in RPBE, 25% in BEEF-vdW and 30% in r²SCAN+rVV10. Those on a lattice site were off by 0.70 eV (50%) and 0.75 eV (79%), against measurements that we had marked beforehand as weak.", "In random samples, the differences between a case's states and tops moved by a mean 0.01 eV (1% of their mean size) and at most 0.10 eV, in 174 cases, with two more k-points each way in rev-vdW-DF2. Lone atoms' formation energies then moved by a mean 0.01 eV (1% of their mean size) and at most 0.14 eV, in 171 cases. The Bader charges' grid wasn't tested.", "Our DFT code, a second code with its own datasets, differed on the energies between states and tops by a mean 0.02 eV (1% of their mean size) and at most 0.14 eV, in 122 cases, and in r²SCAN+rVV10 by a mean 0.02 eV (1% of their mean size) and at most 0.15 eV, in 122 cases. It didn't repeat the formation energies.", "On lattice sites, a larger slab moved those differences in rev-vdW-DF2 by a mean 0.11 eV (13% of their mean size) and at most 0.53 eV, in 18 cases, and the formation energies by a mean 0.09 eV (5% of their mean size) and at most 0.59 eV, in 20 cases.", "Between the atoms, a larger slab moved those differences in rev-vdW-DF2 by a mean 0.08 eV (4% of their mean size) and at most 0.37 eV, in 9 cases, and the formation energies by a mean 0.05 eV (4% of their mean size) and at most 0.20 eV, in 9 cases.", "With three times the starts, on the same potential, 1 of 119 states and 1 of 15 tops were new or over 0.05 eV lower."], "sites": [{"site_under_the_outermost_atoms_Å": 0.0, "the_guest_lies": "in the site", "formation_energy_eV": {"rev-vdW-DF2": -1.02, "RPBE": -0.91, "BEEF-vdW": -0.99, "r²SCAN+rVV10": -1.05, "range": "0.14 eV, 14% of their mean size", "signs": "agree"}, "energy_over_that_at_4.6_Å_eV": {"rev-vdW-DF2": -1.53, "RPBE": -1.38, "BEEF-vdW": -1.43, "r²SCAN+rVV10": -1.48, "range": "0.15 eV, 10% of their mean size", "signs": "agree"}, "in_rev-vdW-DF2": {"move_off_the_site_Å": 0.17, "height_over_the_clean_face's_outermost_atoms_Å": 0.17, "nearest_neighbours_Å": {"Ru": [2.66, 2.66, 2.66, 2.66, 2.76, 2.76, 2.79, 2.79]}, "bader_charge_e": 0.2, "largest_move_of_a_film_atom_Å": 0.05, "it_and_its_neighbours_Å": "Zn 0.00 0.00 0.17; Ru 1.34 2.13 -0.69; Ru -1.34 -2.13 -0.69; Ru 1.34 -2.13 -0.69; Ru -1.34 2.13 -0.69; Ru -2.76 0.00 0.00; Ru 2.76 0.00 0.00; Ru 1.35 0.00 -2.27; Ru -1.35 0.00 -2.27"}}, {"site_under_the_outermost_atoms_Å": 0.7, "the_guest_lies": "in the site", "formation_energy_eV": {"rev-vdW-DF2": -0.48, "RPBE": -0.46, "BEEF-vdW": -0.51, "r²SCAN+rVV10": -0.54, "range": "0.08 eV, 16% of their mean size", "signs": "agree"}, "energy_over_that_at_4.6_Å_eV": {"rev-vdW-DF2": -0.99, "RPBE": -0.93, "BEEF-vdW": -0.95, "r²SCAN+rVV10": -0.97, "range": "0.06 eV, 6% of their mean size", "signs": "agree"}, "in_rev-vdW-DF2": {"move_off_the_site_Å": 0.25, "height_over_the_clean_face's_outermost_atoms_Å": -0.44, "nearest_neighbours_Å": {"Ru": [2.63, 2.63, 2.63, 2.63, 2.73, 2.73, 2.77, 2.77, 2.91, 2.92]}, "bader_charge_e": 0.23, "largest_move_of_a_film_atom_Å": 0.07, "it_and_its_neighbours_Å": "Zn 0.00 0.00 -0.44; Ru 1.40 2.19 -0.01; Ru 1.40 -2.19 -0.01; Ru -1.40 2.19 -0.01; Ru -1.40 -2.19 -0.01; Ru -2.72 0.00 -0.69; Ru 2.72 0.00 -0.69; Ru 0.00 -2.13 -2.21; Ru 0.00 2.13 -2.21; Ru -1.36 0.00 -3.02; Ru 1.36 0.00 -3.02"}}, {"site_under_the_outermost_atoms_Å": 3.0, "the_guest_lies": "in the site", "formation_energy_eV": {"rev-vdW-DF2": 0.62, "RPBE": 0.57, "BEEF-vdW": 0.53, "r²SCAN+rVV10": 0.54, "range": "0.09 eV, 16% of their mean size", "signs": "agree"}, "energy_over_that_at_4.6_Å_eV": {"rev-vdW-DF2": 0.11, "RPBE": 0.1, "BEEF-vdW": 0.09, "r²SCAN+rVV10": 0.1, "range": "0.02 eV, of values near zero", "signs": "agree"}, "in_rev-vdW-DF2": {"move_off_the_site_Å": 0.04, "height_over_the_clean_face's_outermost_atoms_Å": -3.04, "nearest_neighbours_Å": {"Ru": [2.67, 2.67, 2.67, 2.67, 2.67, 2.67, 2.71, 2.71, 2.74, 2.74, 2.74, 2.74]}, "bader_charge_e": 0.32, "largest_move_of_a_film_atom_Å": 0.03, "it_and_its_neighbours_Å": "Zn 0.00 0.00 -3.04; Ru 0.00 -2.17 -4.60; Ru 0.00 2.17 -4.60; Ru -1.35 2.16 -2.23; Ru -1.35 -2.16 -2.23; Ru 1.35 -2.16 -2.23; Ru 1.35 2.16 -2.23; Ru -1.37 0.00 -5.37; Ru 1.37 0.00 -5.37; Ru -1.34 0.00 -0.66; Ru 1.34 0.00 -0.66; Ru 2.74 0.00 -3.00; Ru -2.74 0.00 -3.00"}}, {"site_under_the_outermost_atoms_Å": 4.6, "the_guest_lies": "in the site", "formation_energy_eV": {"rev-vdW-DF2": 0.51, "RPBE": 0.47, "BEEF-vdW": 0.44, "r²SCAN+rVV10": 0.43, "range": "0.08 eV, 17% of their mean size", "signs": "agree"}, "in_rev-vdW-DF2": {"move_off_the_site_Å": 0.01, "height_over_the_clean_face's_outermost_atoms_Å": -4.61, "nearest_neighbours_Å": {"Ru": [2.67, 2.67, 2.67, 2.67, 2.69, 2.69, 2.73, 2.73, 2.74, 2.74, 2.74, 2.74]}, "bader_charge_e": 0.28, "largest_move_of_a_film_atom_Å": 0.04, "it_and_its_neighbours_Å": "Zn 0.00 0.00 -4.61; Ru 1.36 2.17 -5.36; Ru -1.36 -2.17 -5.36; Ru 1.36 -2.17 -5.36; Ru -1.36 2.17 -5.36; Ru 0.00 -2.16 -3.00; Ru 0.00 2.16 -3.00; Ru 1.35 0.00 -6.97; Ru -1.35 0.00 -6.97; Ru -1.37 0.00 -2.23; Ru 1.37 0.00 -2.23; Ru -2.74 0.00 -4.60; Ru 2.74 0.00 -4.60"}}], "run_times": ["rev-vdW-DF2 single points on a crystal at several volumes in VASP, 2 runs (2 atoms): 370 to 471 s each on 16 vCPUs (AMD EPYC).", "RPBE single points on a crystal at several volumes in VASP, 2 runs (2 atoms): 45 to 47 s each on 16 vCPUs (AMD EPYC).", "BEEF-vdW single points on a crystal at several volumes in VASP, 2 runs (2 atoms): 263 to 384 s each on 16 vCPUs (AMD EPYC, Intel Xeon).", "r²SCAN+rVV10 single points on a crystal at several volumes in VASP, 2 runs (2 atoms): 132 to 166 s each on 16 vCPUs (AMD EPYC).", "a search with the learned potential PET-MAD, 5 runs (60 atoms): 33 to 63 s each on 16 vCPUs (AMD EPYC, Intel Xeon).", "rev-vdW-DF2 relaxation of a slab in VASP, with the learned potential PET-MAD choosing the steps, 6 runs (60 atoms): 816 to 1,773 s each on 16 vCPUs (AMD EPYC, Intel Xeon).", "rev-vdW-DF2 single point on a slab in VASP, with Bader's charges by critic2, 5 runs (60 atoms): 781 to 1,452 s each on 16 vCPUs (AMD EPYC).", "RPBE, BEEF-vdW and r²SCAN+rVV10 single points on a slab in VASP, 5 runs (60 atoms): 4,380 to 9,522 s each on 16 vCPUs (AMD EPYC, Intel Xeon).", "rev-vdW-DF2 test for spin in VASP, 5 runs (60 atoms): 1,815 to 7,038 s each on 16 vCPUs (AMD EPYC, Intel Xeon)."]}